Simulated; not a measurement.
{"formula": "LaAuGa4", "space_group": "P2_1/m", "property": "orbital make-up of the electronic states", "method": {"name": "r²SCAN, with Löwdin's projections of the states", "program": "our DFT code", "known_error": "In our tests on 61 crystals, our DFT code and VASP agreed within 0.05 eV on a centre and 1 point on a share nine times in ten, but another choice of orbitals often changes a share by 10 to 60% of itself, and typically moves a centre by 0.1 eV, or by 0.3 for an early metal's d and 0.7 for a metal's p."}, "notes": ["Our DFT code projects the states on free atoms' orbitals, made orthogonal by Löwdin's method, and our own script averages over energy, so counts and shares are approximate.", "A shell's centre is the mean energy of the middle 80% of its filled states, over all its element's atoms, and its marks are the means around their 10% and 90% points. Its count includes its share of the bonds, so a formally empty shell has one too.", "Energies are from the Fermi level, and states are counted down to −12 eV, or −17 for La 5d, Ga 4s and Ga 4p. A shell may have gaps between its marks, so its centre is a mean and needn't be a level. Weight in a distant band can pull a mark far out, and the centre too.", "Densities of states are of both spins, and are converged to about 5%, except beside narrow peaks and in dips. Those at the Fermi level are averaged over about 0.1 eV, so beside a steep edge they take in its tail.", "The rest of the states lies in shells that aren't named, such as most elements' outer s, or in no orbital, as between the atoms. Most metals' empty p shells aren't projected on, so their neighbours' counts and shares take in part of that weight.", "The d shell of La is wide enough to take in part of the neighbours' states, so its weight in the filled states and at the Fermi level can be too high.", "The f shell of La is empty in the free atom, so its count is mixed in from other states, and its weight in the filled states and at the Fermi level depends much on the projection.", "These states are calculated without spin–orbit coupling, which would split Au 5d."], "structure": {"cell": {"a": 4.375, "b": 6.814, "c": 8.4, "beta": 105.21}, "sites": [["La", "2e", 0.3854, 0.25, 0.7702], ["Au", "2e", 0.7205, 0.25, 0.4428], ["Ga", "2a", 0, 0, 0], ["Ga", "2e", 0.5621, 0.25, 0.131], ["Ga", "4f", 0.1755, 0.0504, 0.3525]], "relaxed_in": "r²SCAN", "starting_structure": "a calculated one from the Alexandria database"}, "values": {"filled_shells": {"La 5d": {"electrons_per_atom": 2.3, "centre_eV": -2.88, "lower_mark_eV": -7.3, "upper_mark_eV": -0.5}, "La 4f": {"electrons_per_atom": 0.2, "centre_eV": -1.52, "lower_mark_eV": -4.9, "upper_mark_eV": -0.2}, "Au 5d": {"electrons_per_atom": 9.4, "centre_eV": -5.87, "lower_mark_eV": -7.2, "upper_mark_eV": -4.3}, "Ga 4s": {"electrons_per_atom": 1.2, "centre_eV": -6.2, "lower_mark_eV": -9.5, "upper_mark_eV": -1.9}, "Ga 4p": {"electrons_per_atom": 1.9, "centre_eV": -3.51, "lower_mark_eV": -8.1, "upper_mark_eV": -0.8}}, "states_at_the_fermi_level_per_eV_per_atom": 0.36, "mean_states_per_eV_per_atom_in_ranges_from_the_fermi_level": {"−1.5 to 0 eV": 0.34, "−0.3 to 0 eV": 0.34, "0 to 0.3 eV": 0.35, "0 to 1.5 eV": 0.43}, "shares_at_the_fermi_level_percent": {"Ga 4p": 45, "La 5d": 22, "Ga 4s": 17, "La 4f": 6, "Au 5d": 5, "the rest": 5}, "states_at_the_fermi_level_per_eV_per_atom_of_its_element": {"La 5d": 0.47, "La 4f": 0.14, "Au 5d": 0.099, "Ga 4s": 0.095, "Ga 4p": 0.24}}, "ground_state": {"method": "r²SCAN", "program": "our DFT code", "energy_above_hull_meV_per_atom": 109, "magnetic_order": "none"}, "notes_on_the_results": {"notes": ["Within 1.5 eV of the Fermi level the density of states, per eV and atom and averaged over about 0.1 eV, is highest (0.59) at the upper end of that range. Within 1.5 eV of the Fermi level it is lowest (0.31) at −0.85 eV.", "The remaining notes are on the crystal's structure and ground state.", "The crystal's structure is within 0.1 Å of space group Cmcm."]}, "run_times": {"this_property": ["Our DFT code, r²SCAN single point with density of states (12 atoms, 225 k-points, 1,280-point k-mesh for the density of states): 1.8 min on 16 vCPUs (Intel Xeon)."]}}